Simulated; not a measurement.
{"material": "amorphous H₄₀N₃₀Si₃₀ at 2.188 g/cm³", "nominal_atomic_percent": {"H": 40.0, "N": 30.0, "Si": 30.0}, "how_its_cells_were_made": "Learned potentials (NEPs) cooled 6 melts of about 140 atoms (starting temperature 3500 to 4000 K) at 8 to 31 K/ps, at the stated density. Of several coolings of each, the amorphous one of lowest energy was annealed by the learned potential PET-MAD. The amorphous ones were 6 from the NEP fitted to PBEsol. VASP, in r²SCAN+rVV10 without spin, then relaxed each glass's atoms at 0 K. Springs hindered gas molecules from forming while it was hot. The density is an input. So fast a quench leaves far more dangling bonds than a real film has, and the composition may really crystallise or unmix.", "remarks": ["Some of these results are doubtful; see the notes after them."], "cell": "Number 3 of 6. One cell's values scatter about the glass's.", "atoms_in_the_cell": {"H": 56, "N": 42, "Si": 42}, "structure": {"method": "A learned potential's quench, last relaxed in r²SCAN+rVV10 by our DFT code.", "cubic_cell_side_angstrom": 11.146, "positions_angstrom": {"H": [[2.69, 5.77, 3.56], [1.09, 1.88, 2.04], [10.37, 1.21, 2.88], [6.85, 1.08, 8.13], [2.5, 5.72, 1.23], [7.35, 7.26, 10.58], [4.71, 7.49, 2.66], [0.53, 0.63, 0.36], [9.22, 10.33, 3.43], [4.59, 1.74, 9.55], [0.32, 5.71, 1.62], [4.82, 0.25, 3.64], [7.59, 10.29, 1.41], [3.26, 1.78, 0.41], [2.52, 3.74, 2.29], [7.9, 1.08, 10.26], [2.96, 0.06, 5.25], [8.46, 7.85, 7.35], [8.47, 3.68, 7.8], [2.16, 1.37, 9.48], [2.73, 1.02, 3.08], [2.9, 2.95, 7.81], [6.25, 1.44, 0.86], [0.65, 9.46, 0.67], [8.31, 5.23, 9.58], [1.27, 3.97, 4.33], [3.77, 8.18, 0.75], [10.19, 2.4, 0.85], [10.19, 1.15, 10.24], [5.41, 0.06, 7.18], [7.06, 9.6, 3.87], [4.05, 3.53, 10.35], [10.4, 5.52, 10.74], [6.45, 3.91, 0.08], [9.59, 3.24, 9.9], [2.44, 4.98, 6.68], [5.23, 5.36, 5.25], [7.97, 3.15, 1.81], [5.37, 9.65, 2.1], [4.59, 1.35, 5.55], [1.33, 7.77, 1.02], [8.17, 1.06, 3.03], [1.6, 1.78, 4.85], [3.2, 10.74, 8.16], [0.01, 3.96, 2.38], [8.18, 5.49, 0.99], [1.8, 9.34, 6.1], [2.24, 10.86, 1.14], [0.86, 3.33, 10.29], [2.2, 8.5, 10.55], [3.86, 7.36, 4.21], [4.09, 4.46, 8.39], [8.19, 7.24, 9.18], [4.83, 2.52, 2.11], [6.28, 3.75, 9.16], [3.68, 10.82, 10.45]], "N": [[9.38, 0.59, 8.06], [9.34, 3.22, 4.1], [10.26, 0.67, 5.39], [5.46, 4.92, 2.32], [10.46, 9.45, 7.12], [1.65, 8.49, 5.56], [3.94, 7.25, 6.7], [7.28, 7.37, 2.59], [7.96, 7.83, 9.98], [5.97, 8.76, 8.01], [9.07, 8.23, 4.87], [7.68, 10.25, 6.44], [1.2, 3.63, 0.06], [6.56, 2.84, 4.01], [10.63, 5.12, 8.29], [0.69, 10.39, 3.43], [5.61, 3.33, 6.66], [5.74, 6.51, 0.44], [1.02, 0.7, 7.2], [6.1, 5.95, 7.65], [0.43, 7.6, 3.41], [4.91, 9.52, 5.44], [0.82, 10.27, 9.33], [9.62, 10.05, 10.69], [10.33, 5.73, 5.5], [1.72, 5.97, 9.93], [5.87, 9.21, 10.79], [3.92, 3.54, 4.36], [11.06, 3.18, 6.33], [5.68, 0.67, 0.57], [10.66, 7.76, 9.56], [4.17, 7.3, 9.47], [7.7, 4.81, 5.52], [9.39, 5.97, 3.28], [2.99, 9.53, 3.31], [3.94, 4.34, 10.93], [2.77, 2.83, 6.81], [9.77, 7.6, 1.11], [1.71, 7.99, 8.1], [8.14, 2.08, 6.17], [6.41, 7.44, 5.23], [1.67, 5.63, 6.52]], "Si": [[9.22, 4.28, 8.91], [0.03, 6.08, 9.61], [10.25, 7.04, 4.37], [0.22, 7.16, 1.75], [6.99, 3.21, 5.64], [4.71, 7.85, 5.28], [2.14, 10.9, 2.6], [5.52, 4.36, 8.05], [0.27, 8.86, 8.46], [10.61, 0.04, 7.0], [8.03, 2.52, 3.15], [5.19, 3.46, 3.19], [5.05, 7.31, 8.01], [9.14, 4.87, 4.56], [2.34, 4.91, 0.01], [4.86, 7.84, 10.96], [5.98, 9.92, 6.74], [8.9, 8.95, 6.47], [3.95, 10.48, 4.42], [0.1, 4.91, 6.68], [0.14, 10.5, 10.91], [0.32, 2.94, 1.37], [1.46, 8.9, 3.93], [6.92, 9.4, 9.39], [1.31, 2.1, 6.25], [4.19, 2.73, 5.85], [6.17, 10.23, 1.0], [9.74, 2.32, 5.53], [2.47, 7.47, 9.55], [5.79, 6.63, 2.19], [9.05, 0.3, 9.76], [6.44, 5.88, 5.92], [7.48, 8.22, 4.11], [4.26, 0.99, 10.81], [10.38, 0.04, 3.76], [7.92, 0.7, 7.19], [2.22, 7.26, 6.65], [8.62, 6.56, 1.89], [2.53, 4.31, 3.66], [1.92, 0.21, 8.58], [9.52, 8.35, 10.72], [5.38, 4.81, 0.56]]}}, "density": {"method": "It's an input.", "g_per_cm3": 2.19}, "pressure": {"method": "The static pressure at that density, in r²SCAN+rVV10 by our DFT code.", "known_error": "It was within 1.5 GPa of VASP's in 19 films. It depends on the quench, and isn't a prediction of a deposited film's stress.", "gpa": 3.4}, "thermal_conductivity": {"method": "Calculated by the harmonic theory of Allen and Feldman, in r²SCAN+rVV10 without spin, by our plane-wave PAW DFT code. That relaxed the cell's atoms again at its volume, to 0.003 eV/Å, and found its force constants by perturbation theory, at 500 eV and the k-point (¼, ¼, ¼). They were interpolated to 4×4×4 wavevectors, with the long-ranged forces of the Born charges. A mode's diffusivity sums its couplings to the others by the heat flux, and we gave that sum's delta function a Gaussian's standard deviation of 1.8 meV, which is four spacings of the lower half of the modes. The modes have Bose–Einstein statistics, and the structure is frozen at every temperature. Anharmonicity, the long free paths of sound waves, any electrons' heat and a film's interfaces are left out.", "known_error": "It failed its check, and can read far too low. For 17 films of silicon nitride, silicon and carbon at room temperature, it gave a median 0.7 of the measured value, and 0.4 to 1.0 for eight in ten. It told them apart no better than one constant does. Hydrogenated silicon came out at a third of the measured value, and a bulk diamond-like carbon at under a tenth. Three carbon films read 0.8 to 1.5 at room temperature, and 0.4 to 0.9 at 100 K.", "at_300_k_w_per_m_k": 0.748, "along_x_y_and_z_at_300_k_w_per_m_k": [0.833, 0.725, 0.686], "by_temperature_w_per_m_k": {"100 K": 0.324, "150 K": 0.475, "200 K": 0.588, "250 K": 0.677, "300 K": 0.748, "400 K": 0.851, "500 K": 0.918, "600 K": 0.963}}, "dielectric_response": {"method": "Perturbation theory in r²SCAN+rVV10 by our DFT code, on a shifted 2×2×2 mesh, with the ions' part from the harmonic modes at Γ. One soft mode can dominate that part in a cell.", "known_error": "These weren't checked against measurements, and defect levels in a quenched cell's gap can inflate them. In 16 cells the electronic constant was a median 7% above that of a method in VASP, and the static one 11%.", "electronic_dielectric_constant": 3.58, "static_dielectric_constant": 6.18, "mean_born_charges_e": {"H": -0.33, "N": -2.28, "Si": 2.72}}, "notes_on_the_results": {"remarks": ["The cells together hold free molecules, which a real film might lose: 1 H4Si."]}, "run_times": ["r²SCAN+rVV10 relaxation, perturbation theory with a field and Allen–Feldman sums in our DFT code (140 atoms): 986 s on 16 vCPUs (AMD EPYC)."]}